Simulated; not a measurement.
{"formula": "C12H10Br2Te", "space_group": "I4_1", "property": "orbital make-up of the electronic states", "method": {"name": "r²SCAN+rVV10, with Löwdin's projections of the states", "program": "our DFT code", "known_error": "In our tests on 61 crystals, our DFT code and VASP agreed within 0.05 eV on a centre and 1 point on a share nine times in ten, but another choice of orbitals often changes a share by 10 to 60% of itself, and typically moves a centre by 0.1 eV, or by 0.3 for an early metal's d and 0.7 for a metal's p."}, "notes": ["Our DFT code projects the states on free atoms' orbitals, made orthogonal by Löwdin's method, and our own script averages over energy, so counts and shares are approximate.", "A shell's centre is the mean energy of the middle 80% of its filled states, over all its element's atoms, and its marks are the means around their 10% and 90% points. Its count includes its share of the bonds, so a formally empty shell has one too.", "Energies are from the valence-band top, and states are counted down to −12 eV, or −17 for C 2p, Te 5s, Te 5p and Br 4p. A shell may have gaps between its marks, so its centre is a mean and needn't be a level. Weight in a distant band can pull a mark far out, and the centre too.", "The shares of the highest filled and the lowest empty state are means over any states that are degenerate with them. Those within 0.3 eV can differ, since a flatter band nearby can outweigh that state.", "The rest of the states lies in shells that aren't named, such as most elements' outer s, or in no orbital, as between the atoms.", "These states are calculated without spin–orbit coupling, which would split Br 4p and Te 5p.", "The remaining notes are on the crystal's structure and ground state.", "In a crystal of molecules, the gap in r²SCAN+rVV10 was typically 35 to 45% narrower than by G₀W₀ in our tests."], "structure": {"cell": {"a": 11.363, "c": 9.444}, "sites": [["C", "8b", 0.0043, 0.6406, 0], ["C", "8b", 0.0047, 0.8284, 0.1853], ["C", "8b", 0.0828, 0.3522, 0.1032], ["C", "8b", 0.082, 0.2573, 0.1961], ["C", "8b", 0.0914, 0.8201, 0.0822], ["C", "8b", 0.0915, 0.7258, 0.9881], ["H", "8b", 0.0053, 0.9015, 0.259], ["H", "8b", 0.0815, 0.1508, 0.8616], ["H", "8b", 0.1135, 0.6595, 0.3245], ["H", "8b", 0.1491, 0.251, 0.2771], ["H", "8b", 0.1594, 0.7192, 0.9082], ["Te", "4a", 0, 0, 0.6001], ["Br", "8b", 0.0088, 0.2378, 0.5946]], "relaxed_in": "r²SCAN+rVV10", "starting_structure": "a measured one from the Crystallography Open Database"}, "values": {"filled_shells": {"C 2p": {"electrons_per_atom": 3.1, "centre_eV": null, "lower_mark_eV": null, "upper_mark_eV": -0.5}, "H 1s": {"electrons_per_atom": 0.7, "centre_eV": -5.2, "lower_mark_eV": -9.2, "upper_mark_eV": -2.5}, "Te 5s": {"electrons_per_atom": 1.8, "centre_eV": -10.68, "lower_mark_eV": -14.6, "upper_mark_eV": -3.4}, "Te 5p": {"electrons_per_atom": 3.1, "centre_eV": null, "lower_mark_eV": null, "upper_mark_eV": -1.4}, "Br 4p": {"electrons_per_atom": 5.4, "centre_eV": -1.08, "lower_mark_eV": -3.3, "upper_mark_eV": -0.3}}, "shares_within_0.3_eV_of_the_valence_band_top_percent": {"C 2p": 50, "Br 4p": 40, "Te 5p": 5, "Te 5s": 3, "the rest": 1}, "shares_within_0.3_eV_of_the_conduction_band_bottom_percent": {"Te 5p": 44, "Br 4p": 32, "C 2p": 15, "H 1s": 1, "the rest": 8}, "shares_of_the_highest_filled_state_percent": {"Br 4p": 61, "C 2p": 15, "Te 5p": 13, "Te 5s": 9, "H 1s": 1, "the rest": 1}, "shares_of_the_lowest_empty_state_percent": {"Te 5p": 42, "Br 4p": 28, "C 2p": 21, "the rest": 9}}, "ground_state": {"method": "r²SCAN+rVV10", "program": "our DFT code", "energy_above_hull_meV_per_atom": 165, "magnetic_order": "none"}, "notes_on_the_results": {"notes": ["Part of C 2p lies far down, among the s bands, which pull its lower mark down to −11.0 eV, and can pull its centre too, which comes out at −4.54 eV, so neither is given as a value.", "Part of Te 5p lies far down, among the s bands, which pull its lower mark down to −9.5 eV, and can pull its centre too, which comes out at −3.67 eV, so neither is given as a value."]}, "run_times": {"this_property": ["Our DFT code, r²SCAN+rVV10 single point with density of states (50 atoms, 4×4×4 k-mesh, 8×8×8 k-mesh for the density of states): 4.6 min on 16 vCPUs (Intel Xeon)."]}}